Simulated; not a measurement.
{"formula": "SrMnO3", "space_group": "P6_3/mmc", "property": "refractive index and optical absorption", "method": {"name": "r²SCAN+U by independent particles, moved to HSE06's gap, without excitons, local fields, phonons or spin–orbit coupling", "program": "dft", "known_error": "We have no test on magnets, and in our tests on 54 other crystals with direct gaps over 1.2 eV, it missed the refractive index measured below the gap by 3% on average."}, "notes": ["In a magnet one shift for all transitions is crude, and those within an ion's own shell, which colour many such crystals, are missing.", "The onsets share the error of HSE06's gap. In our tests on 44 magnetic insulators of 3d metals, HSE06 missed the measured gap, mostly an edge of absorption, by 0.7 eV on average, and was usually too wide.", "The remaining notes are on the crystal's structure and ground state.", "In our tests on oxides, the gap in r²SCAN with a U missed measured ones by 0.5 eV on average, and was about as often too wide as too narrow.", "r²SCAN+U can choose the wrong magnetic order, or give one to a crystal that really has none."], "values": {"refractive_index_at_long_wavelengths": 2.38, "electronic_permittivity": 5.65, "refractive_index_at_589_nm": 2.54, "refractive_index_at_589_nm_by_polarisation": {"across c": 2.5, "along c": 2.61}, "birefringence_at_long_wavelengths": 0.087, "birefringence_at_589_nm": 0.11, "abbe_number": 10, "onset_of_direct_absorption_at_1_per_μm_eV": 3.23, "onset_above_band_gap_eV": 0.23, "onset_of_direct_absorption_at_10_per_μm_eV": 3.32, "direct_absorption_at_589_nm_per_μm": 0, "efficiency_of_an_ideal_solar_cell_0.5_μm_thick_by_direct_absorption_percent": 2.6}, "measured": ["Measured on SrMnO3 (cubic perovskite, Pm-3m): electronic permittivity 7.6 (ceramic, 300 K, infrared reflectivity above the phonon frequencies)."], "structure": {"cell": {"a": 5.427, "c": 13.398}, "sites": [["Sr", "2b", 0, 0, 0.25], ["Sr", "4f", "1/3", "2/3", 0.0886], ["Mn", "2a", 0, 0, 0], ["Mn", "4f", "1/3", "2/3", 0.6565], ["O", "6h", 0.5145, 0.029, 0.25], ["O", "12k", 0.1647, 0.3294, 0.5811]], "relaxed_in": "r²SCAN+U (U = 1.7 eV on Mn)", "starting_structure": "a calculated one from the Materials Project"}, "ground_state": {"method": "r²SCAN+U", "program": "dft", "energy_above_hull_meV_per_atom": 7, "magnetic_order": "antiferromagnetic"}, "notes_on_the_results": {"notes": ["Every transition is moved up by 1.14 eV, which makes the least direct gap 3.01 eV, as in HSE06. That is also its band gap.", "The transition across r²SCAN+U's least direct gap, at Γ, is forbidden or nearly so: its Kane energy 2|p|²/m is under 0.01 eV. The first transition at that point whose mean Kane energy is 1 eV or more lies 0.46 eV higher.", "Up to 10 eV, the mean ε₂, smoothed, has peaks of 8.0 at 4.0 eV, 7.9 at 5.4 eV and 4.9 at 6.9 eV.", "Sunlight (AM1.5G) offers 1.8 mA/cm² above the band gap of 3.01 eV, of which a film 500 nm thick on a mirror, with no reflection at its front, absorbs 1.0. With only the radiative loss of a perfect absorber with that gap, a film's efficiency would be 2.6%.", "The remaining notes are on the crystal's structure and ground state.", "The crystal lies 7 meV per atom above another structure of this formula, one from the Materials Project in space group C222_1."]}, "run_times": {"this_property": ["HSE06 single point with band energies (30 atoms, 32 k-points, bands at 2 k-points, spin-polarised): 99 s on 16 vCPUs (AMD EPYC).", "r²SCAN+U single point with independent-particle optics, 2 runs (30 atoms, 147 k-points, spin-polarised): 41 s (1 k-point for the optics, 101 empty bands) and 20 min (139 empty bands) on 16 vCPUs (AMD EPYC).", "Together these used 5.9 vCPU-hours."]}}